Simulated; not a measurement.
{"formula": "GdRh3B2", "space_group": "P6/mmm", "property": "surface energy and work function", "of": {"face": "(0 0 0 1)", "termination": "half a plane of Rh, with GdB2 at 1.53 Å beneath it as cut"}, "method": {"name": "r²SCAN on a slab", "program": "dft", "known_error": "In our r²SCAN tests on four faces of Fe and Ni, work functions were 0.25 to 1.0 eV too low, and Fe's mean surface energy matched measurement; other magnets' are untested."}, "notes": ["The slab was started in the crystal's magnetic order, and no other was tried at the face.", "The surface stress is rough: in our test on one face of a metal, it went from 0.8 to 1.9 N/m with the mesh and the thickness.", "The moments are sizes, for each element's outermost atoms, however deep those lie. Each is within a sphere whose radius is about 0.4 of its atom's shortest bond, so a change in that bond at the face changes the value by that alone.", "The cut leaves half of one plane on each side, and a face that ends in a whole plane can have very different values.", "The cut breaks 27.1 Rh–Rh (2.73 to 3.05 Å), 23.2 Gd–Rh (3.13 Å), 23.2 Rh–B (2.19 Å) and 3.9 Gd–Gd (3.05 Å) bonds per nm², for the two new faces together.", "The slab is bare and stoichiometric. A learned potential (PET-OMat, with Tb for Gd) chose its cut and starting positions, from which r²SCAN relaxed it. A reconstruction may have been missed, and no other thickness was tried.", "The remaining notes are on the crystal's structure and ground state.", "r²SCAN can choose the wrong magnetic order in a metal."], "structure": {"cell": {"a": 5.461, "c": 3.055}, "sites": [["Gd", "1a", 0, 0, 0], ["Rh", "3g", 0.5, 0, 0.5], ["B", "2c", "1/3", "2/3", 0]], "relaxed_in": "r²SCAN", "starting_structure": "a measured one from the Crystallography Open Database", "slab": {"atoms": 48, "thickness_A": 12.2, "surface_cell": {"a": 5.46, "b": 9.46, "gamma": 90.0}}}, "values": {"surface_energy_J_per_m2": 2.1, "work_function_eV": 4.03, "tensile_surface_stress_averaged_over_directions_N_per_m": 1.2, "outer_atoms_move_out_from_slab_middle_A": {"Rh": -0.34}, "moment_within_spheres_of_topmost_atoms_μB": {"Gd": 7.01}, "their_moment_within_spheres_in_the_crystal_μB": {"Gd": 7.18}}, "ground_state": {"method": "r²SCAN", "program": "dft", "energy_above_hull_meV_per_atom": 2, "magnetic_order": "ferromagnetic"}, "notes_on_the_results": {"notes": ["Another cut of this face gives 2.42 J/m², as the mean of its two sides.", "Another cut of this face gives 2.09 J/m², as the mean of its two sides."]}, "run_times": {"this_property": ["The learned potential PET-OMat, first guess at the structure, which DFT may not use (6 atoms): 11 s on 4 vCPUs (AMD EPYC).", "The learned potential PET-OMat, screening and relaxations of candidate slabs, 3 runs (at most 96 atoms): from 28 s (1 face) to 2.9 min (11 faces) on 16 vCPUs, summing to 3.9 min.", "r²SCAN relaxation in a fixed cell, 6 runs (spin-polarised, cell with vacuum): from 25 s (24 atoms, 49 k-points, 6 steps) to 8.9 min (72 atoms, 20 k-points, 8 steps) on 16 vCPUs, summing to 24 min.", "r²SCAN single point, 8 runs (spin-polarised): from 50 s (24 atoms, 100 k-points, cell with vacuum) to 6.7 min (48 atoms, 60 k-points, cell with vacuum) on 16 vCPUs, summing to 24 min.", "r²SCAN single point, 3 runs (6 atoms, spin-polarised): from 37 s (2,200 k-points) to 2.1 min (2,592 k-points) on 4 vCPUs (Intel Xeon), summing to 4.5 min.", "Together these used 14 vCPU-hours.", "These runs were for 6 cuts of its faces together."]}}